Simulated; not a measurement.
{"material": "amorphous Mg₀.₉Ge₀.₁O₁.₁ on 4H-SiC", "family": "amorphous insulators on GaN and silicon carbide", "design": {"channel": "4H-SiC", "host": "Mg", "guest": "Ge", "share": 0.1, "nitrogen": 0}, "what": "one cell of amorphous Mg₀.₉Ge₀.₁O₁.₁", "formula": "Mg55Ge6O67", "method": "Quenched from the melt with the learned potential PET-MAD, which also gave the vibrations, and relaxed with its cell in r²SCAN (our DFT code). The gap with vibrations is from one snapshot, so its difference from the gap at rest is noisy. A gap is at Γ. It passes over one filled level for every 20 anions, and up to as many empty ones that are spread over fewer than ten atoms. The optical permittivity is from r²SCAN in VASP.", "check_against_measurements": {"summary": "Barriers for holes were compared with 18 photoemission values from three groups, mostly of simple oxides on GaN. A change of insulator within one group's values was 0.63 eV off, against 1.03 eV for predicting no change, but among the metal oxides alone it was hardly better than predicting no change. Barriers for electrons failed the same check (1.6 eV off, no better than no change), and oxynitrides, the interface's own dipole and the other properties are unchecked.", "properties": {"barrier for holes": {"bar": "missed, with an error in a change of 0.63 eV, where 0.5 was allowed and predicting no change gives 1.03", "least_change_taken_as_resolved": "0.65 eV"}}, "failed": {"barrier for electrons": "an error in a change of 1.63 eV, against a bar of 0.50 and 1.60 for predicting no change"}}, "known_limit": "Against 12 measured cases on GaN and SiC, ten of this method's conduction edges were within about 0.8 eV, as often high as low. MgO's was about 3 eV too low, and that of an oxide of Al and Ti 1.5 eV too high. So a change in the barrier for electrons between insulators was no better than predicting none.", "caveats": ["By our own rule, a cell is partly crystallised if its cations' strongest Bragg peak is over half a perfect crystal's. Glassy ones have 0.15 to 0.4 of it, and some lie between.", "The hybrid's gaps of these glasses can miss those of real films by about 2 eV either way. Silica's is 9.9 eV against a measured 8.9 (Afanas'ev and Stesmans, 2000), and MgO's barriers on GaN are 2.3 eV for holes and 0.1 for electrons, against a measured 1.2 and 2.8 (Supardan and colleagues, 2019)."], "quench_ps": 14.1, "partly_crystallised": false, "density_g_cm3": 3.111, "optical_permittivity_zz": 2.884, "gap_ev": {"r2scan": 3.274, "hse06": 4.278, "dielectric_dependent_pbe0": 5.936, "dielectric_dependent_pbe0_with_vibrations": 5.635}, "cations": {"Ge": {"anions_around": 4.0, "median_bond_angstrom": 1.758}, "Mg": {"anions_around": 4.673, "median_bond_angstrom": 2.037}}, "largest_force_left_ev_angstrom": 0.043, "structure_from_learned_potential": {"lattice_angstrom": [[11.533, 0.0, 0.0], [0.0, 11.533, 0.0], [0.0, 0.0, 11.533]], "sites_fractional": [["Mg", 0.3705, 0.1374, 0.8971], ["O", 0.5261, 0.2613, 0.6008], ["O", 0.3012, 0.482, 0.0286], ["Mg", 0.3327, 0.449, 0.8554], ["O", 0.9996, 0.5536, 0.3169], ["Mg", 0.0382, 0.6283, 0.1599], ["Mg", 0.5224, 0.3195, 0.9932], ["Mg", 0.1262, 0.2185, 0.8069], ["O", 0.6319, 0.1059, 0.4549], ["O", 0.8539, 0.9398, 0.4328], ["O", 0.6458, 0.6228, 0.0093], ["O", 0.1983, 0.8115, 0.6653], ["O", 0.8118, 0.0263, 0.1072], ["O", 0.2918, 0.8236, 0.898], ["O", 0.7321, 0.3349, 0.7109], ["O", 0.8417, 0.5173, 0.5974], ["O", 0.0518, 0.0425, 0.6189], ["Mg", 0.3648, 0.3597, 0.1616], ["Mg", 0.3417, 0.7567, 0.7438], ["Mg", 0.8586, 0.7894, 0.5127], ["Mg", 0.9417, 0.3212, 0.1128], ["Mg", 0.7782, 0.5155, 0.0136], ["O", 0.4388, 0.3232, 0.8372], ["Mg", 0.8403, 0.5245, 0.2555], ["Mg", 0.8478, 0.9452, 0.252], ["Mg", 0.4607, 0.6682, 0.4244], ["Mg", 0.899, 0.11, 0.6817], ["Mg", 0.5982, 0.7673, 0.6074], ["Mg", 0.0859, 0.958, 0.7684], ["O", 0.5365, 0.846, 0.8522], ["Mg", 0.5925, 0.982, 0.7522], ["Mg", 0.5298, 0.5907, 0.1338], ["Mg", 0.0796, 0.3996, 0.3255], ["Mg", 0.2151, 0.0762, 0.568], ["O", 0.0682, 0.4314, 0.1201], ["O", 0.2203, 0.223, 0.6619], ["Mg", 0.2739, 0.9716, 0.3388], ["O", 0.8045, 0.6621, 0.4133], ["Ge", 0.5727, 0.1589, 0.3247], ["O", 0.6224, 0.624, 0.7203], ["O", 0.1097, 0.567, 0.6934], ["O", 0.0541, 0.9341, 0.0299], ["Mg", 0.9448, 0.6727, 0.9199], ["O", 0.6667, 0.2515, 0.9369], ["Ge", 0.6965, 0.7197, 0.3199], ["Mg", 0.6547, 0.3928, 0.2335], ["O", 0.98, 0.2717, 0.2689], ["Mg", 0.0737, 0.2474, 0.5632], ["Mg", 0.4852, 0.0931, 0.5855], ["Ge", 0.4312, 0.8538, 0.9617], ["O", 0.7968, 0.4027, 0.1345], ["O", 0.1974, 0.0742, 0.8658], ["O", 0.1533, 0.8849, 0.4253], ["Mg", 0.8503, 0.8639, 0.7807], ["Mg", 0.2178, 0.9577, 0.9896], ["Mg", 0.336, 0.7573, 0.2167], ["O", 0.4257, 0.7407, 0.0642], ["Mg", 0.7468, 0.5097, 0.7344], ["Ge", 0.08, 0.9021, 0.1773], ["O", 0.4247, 0.6135, 0.2686], ["O", 0.3556, 0.438, 0.6093], ["O", 0.3747, 0.8305, 0.368], ["O", 0.7613, 0.4063, 0.3769], ["Mg", 0.0213, 0.9935, 0.4481], ["Mg", 0.6945, 0.2187, 0.5774], ["O", 0.3983, 0.9947, 0.0061], ["O", 0.5039, 0.037, 0.2672], ["O", 0.3935, 0.2252, 0.0518], ["Mg", 0.288, 0.6598, 0.9703], ["Mg", 0.6407, 0.706, 0.8654], ["Ge", 0.0801, 0.7133, 0.6674], ["Mg", 0.2765, 0.7879, 0.5061], ["O", 0.868, 0.4889, 0.8633], ["O", 0.4217, 0.724, 0.5957], ["O", 0.0168, 0.0136, 0.2631], ["Mg", 0.7134, 0.527, 0.4817], ["Mg", 0.1016, 0.721, 0.3638], ["O", 0.3654, 0.6064, 0.8175], ["O", 0.5233, 0.4181, 0.1287], ["Mg", 0.763, 0.7455, 0.0693], ["O", 0.5485, 0.5362, 0.5001], ["Mg", 0.9266, 0.0433, 0.9859], ["O", 0.0081, 0.7139, 0.532], ["O", 0.2612, 0.1199, 0.2436], ["Mg", 0.0191, 0.4505, 0.7809], ["Mg", 0.8366, 0.2562, 0.3566], ["O", 0.6704, 0.5889, 0.2462], ["O", 0.9287, 0.0095, 0.8187], ["Mg", 0.8226, 0.2977, 0.8611], ["O", 0.8873, 0.6282, 0.0828], ["Mg", 0.7471, 0.1768, 0.0739], ["O", 0.7598, 0.8356, 0.6407], ["O", 0.0579, 0.4084, 0.5073], ["Mg", 0.302, 0.2169, 0.3755], ["O", 0.9791, 0.2837, 0.7282], ["O", 0.474, 0.1025, 0.7638], ["Mg", 0.4661, 0.5674, 0.6615], ["Mg", 0.2037, 0.4965, 0.5621], ["O", 0.5539, 0.9364, 0.5885], ["O", 0.6885, 0.216, 0.2426], ["O", 0.473, 0.2752, 0.3503], ["O", 0.2545, 0.3804, 0.3022], ["O", 0.1404, 0.1607, 0.4359], ["O", 0.6009, 0.7783, 0.4227], ["O", 0.2343, 0.9011, 0.1681], ["O", 0.1109, 0.6132, 0.9654], ["Mg", 0.5012, 0.9285, 0.416], ["Mg", 0.7222, 0.9796, 0.5433], ["O", 0.9981, 0.7889, 0.2332], ["Mg", 0.2749, 0.5503, 0.3048], ["Mg", 0.5899, 0.2426, 0.7779], ["O", 0.0007, 0.7756, 0.7805], ["Ge", 0.1507, 0.4693, 0.0039], ["O", 0.1539, 0.3846, 0.8738], ["O", 0.359, 0.0628, 0.4773], ["O", 0.1948, 0.6625, 0.2094], ["Mg", 0.3918, 0.0883, 0.1475], ["Mg", 0.0999, 0.1565, 0.2719], ["O", 0.2282, 0.6266, 0.4532], ["Mg", 0.9604, 0.5532, 0.4833], ["O", 0.7327, 0.8214, 0.2171], ["Mg", 0.4793, 0.3854, 0.4908], ["Mg", 0.3748, 0.2864, 0.6818], ["O", 0.7215, 0.0851, 0.6862], ["O", 0.8632, 0.2108, 0.5232], ["Mg", 0.8767, 0.3558, 0.6051], ["O", 0.7965, 0.7697, 0.9049], ["O", 0.9081, 0.2178, 0.9865]]}, "structure_after_r2scan": {"lattice_angstrom": [[11.564, 0.067, -0.042], [0.067, 11.494, 0.122], [-0.042, 0.122, 11.427]], "sites_fractional": [["Mg", 0.3772, 0.14, 0.8959], ["O", 0.5244, 0.2636, 0.596], ["O", 0.3004, 0.4719, 0.0391], ["Mg", 0.3327, 0.4452, 0.8667], ["O", 0.0092, 0.5644, 0.3094], ["Mg", 0.048, 0.6457, 0.1475], ["Mg", 0.528, 0.3174, 0.9925], ["Mg", 0.1304, 0.2197, 0.8004], ["O", 0.6409, 0.1124, 0.4479], ["O", 0.8576, 0.9449, 0.4303], ["O", 0.6487, 0.6383, 0.0238], ["O", 0.197, 0.8078, 0.6658], ["O", 0.8035, 0.9816, 0.0846], ["O", 0.2911, 0.8191, 0.903], ["O", 0.7319, 0.3376, 0.714], ["O", 0.8382, 0.5149, 0.589], ["O", 0.0546, 0.0452, 0.6232], ["Mg", 0.3765, 0.3525, 0.1709], ["Mg", 0.3364, 0.7476, 0.7498], ["Mg", 0.8556, 0.7904, 0.5087], ["Mg", 0.9261, 0.316, 0.1237], ["Mg", 0.7779, 0.5317, 0.0184], ["O", 0.4407, 0.3233, 0.834], ["Mg", 0.8513, 0.5653, 0.2374], ["Mg", 0.8521, 0.936, 0.2519], ["Mg", 0.4568, 0.6671, 0.4309], ["Mg", 0.8975, 0.113, 0.6835], ["Mg", 0.5957, 0.7663, 0.6115], ["Mg", 0.0858, 0.9564, 0.7713], ["O", 0.5374, 0.8473, 0.8527], ["Mg", 0.5928, 0.9822, 0.7511], ["Mg", 0.5327, 0.5921, 0.1396], ["Mg", 0.0768, 0.4025, 0.3186], ["Mg", 0.2171, 0.0809, 0.574], ["O", 0.0723, 0.3977, 0.1246], ["O", 0.2182, 0.2325, 0.6535], ["Mg", 0.2715, 0.9791, 0.3431], ["O", 0.8114, 0.6602, 0.4071], ["Ge", 0.5762, 0.1603, 0.3162], ["O", 0.6196, 0.6248, 0.7271], ["O", 0.1085, 0.5623, 0.6897], ["O", 0.0606, 0.93, 0.024], ["Mg", 0.9379, 0.669, 0.9147], ["O", 0.6641, 0.2367, 0.9344], ["Ge", 0.6894, 0.7154, 0.3256], ["Mg", 0.6608, 0.3913, 0.2356], ["O", 0.9696, 0.2713, 0.2827], ["Mg", 0.0657, 0.2454, 0.5505], ["Mg", 0.4877, 0.0973, 0.583], ["Ge", 0.432, 0.8516, 0.9614], ["O", 0.8039, 0.4256, 0.1497], ["O", 0.2002, 0.0741, 0.8611], ["O", 0.1501, 0.8883, 0.4234], ["Mg", 0.8508, 0.8642, 0.7743], ["Mg", 0.2236, 0.9582, 0.9868], ["Mg", 0.3417, 0.7642, 0.2181], ["O", 0.4329, 0.7439, 0.0708], ["Mg", 0.7459, 0.5129, 0.7307], ["Ge", 0.0854, 0.9098, 0.1755], ["O", 0.4254, 0.615, 0.2737], ["O", 0.3581, 0.4426, 0.5958], ["O", 0.3735, 0.8351, 0.3705], ["O", 0.709, 0.3571, 0.4126], ["Mg", 0.0235, 0.0022, 0.451], ["Mg", 0.6927, 0.2377, 0.5624], ["O", 0.4004, 0.9934, 0.0043], ["O", 0.507, 0.0357, 0.2668], ["O", 0.4028, 0.223, 0.0531], ["Mg", 0.2825, 0.6552, 0.9964], ["Mg", 0.6385, 0.7057, 0.8708], ["Ge", 0.0803, 0.7106, 0.6683], ["Mg", 0.2755, 0.7896, 0.507], ["O", 0.866, 0.4974, 0.867], ["O", 0.4182, 0.7239, 0.5999], ["O", 0.0114, 0.0228, 0.2477], ["Mg", 0.7108, 0.516, 0.4704], ["Mg", 0.0917, 0.7295, 0.3747], ["O", 0.3656, 0.6011, 0.8275], ["O", 0.5311, 0.4193, 0.1258], ["Mg", 0.7699, 0.788, 0.062], ["O", 0.5524, 0.5412, 0.5069], ["Mg", 0.929, 0.035, 0.9831], ["O", 0.0052, 0.7155, 0.5326], ["O", 0.261, 0.1278, 0.2411], ["Mg", 0.0234, 0.4531, 0.7948], ["Mg", 0.8295, 0.2431, 0.3664], ["O", 0.6683, 0.5768, 0.2677], ["O", 0.9276, 0.0072, 0.8172], ["Mg", 0.8201, 0.2914, 0.866], ["O", 0.8888, 0.6481, 0.0843], ["Mg", 0.7375, 0.1427, 0.0652], ["O", 0.7594, 0.8367, 0.6357], ["O", 0.0571, 0.41, 0.501], ["Mg", 0.3005, 0.2195, 0.3773], ["O", 0.9748, 0.2864, 0.7456], ["O", 0.4739, 0.1017, 0.7611], ["Mg", 0.4664, 0.5638, 0.665], ["Mg", 0.2037, 0.4943, 0.5531], ["O", 0.555, 0.939, 0.5857], ["O", 0.6933, 0.2056, 0.2262], ["O", 0.4716, 0.2744, 0.3358], ["O", 0.2543, 0.3834, 0.3076], ["O", 0.1371, 0.1515, 0.4321], ["O", 0.5986, 0.7764, 0.4279], ["O", 0.2384, 0.9098, 0.1709], ["O", 0.0987, 0.5927, 0.9657], ["Mg", 0.5013, 0.9284, 0.4166], ["Mg", 0.7223, 0.9851, 0.5422], ["O", 0.0061, 0.7949, 0.2335], ["Mg", 0.272, 0.5546, 0.2942], ["Mg", 0.5923, 0.238, 0.771], ["O", 0.0005, 0.7728, 0.7803], ["Ge", 0.1518, 0.4529, 0.013], ["O", 0.1608, 0.3761, 0.8783], ["O", 0.3579, 0.0684, 0.4783], ["O", 0.2121, 0.6632, 0.1685], ["Mg", 0.3904, 0.0846, 0.1474], ["Mg", 0.0982, 0.1634, 0.2663], ["O", 0.2239, 0.6326, 0.4433], ["Mg", 0.9613, 0.5548, 0.4816], ["O", 0.7302, 0.8178, 0.225], ["Mg", 0.4889, 0.3895, 0.4802], ["Mg", 0.3742, 0.2937, 0.6756], ["O", 0.7183, 0.0918, 0.6831], ["O", 0.8783, 0.2118, 0.5319], ["Mg", 0.8784, 0.3563, 0.6168], ["O", 0.794, 0.7696, 0.8954], ["O", 0.8926, 0.2049, 0.0039]]}, "run_times": ["r²SCAN and HSE06 on the channel's crystal in our DFT code (8 atoms): 8 s on 16 vCPUs (Intel Xeon).", "melt, quench and vibrations of the glass with PET-MAD, 6 runs (128 atoms): 1,660 to 3,538 s each on 4 vCPUs (AMD EPYC, Intel Xeon).", "r²SCAN relaxation of the glass in our DFT code, 6 runs (128 atoms): 88 to 801 s each on 16 vCPUs (AMD EPYC, Intel Xeon).", "levels of the glass in our DFT code, once with HSE06 and twice with dielectric-dependent PBE0, 6 runs (128 atoms): 299 to 597 s each on 16 vCPUs (AMD EPYC, Intel Xeon).", "melt and quench of the insulator on the channel with PET-MAD, 10 runs (300 atoms): 1,069 to 2,062 s each on 16 vCPUs (AMD EPYC).", "r²SCAN relaxation of the stack in our DFT code, 10 runs (396 atoms): 227 to 1,207 s each on 16 vCPUs (AMD EPYC, Intel Xeon)."]}